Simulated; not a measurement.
{"formula": "Cs2PbPuSe4", "space_group": "P2/m", "property": "magnetic ordering temperature, exchange couplings and magnons", "method": {"name": "r²SCAN+rVV10 fit to collinear orders' energies, with a classical Monte Carlo", "program": "The DFT code and UppASD 6.0.2", "known_error": "Our tests had too few crystals with such spins to give its error."}, "notes": ["These values belong to the calculated collinear order, which may well not be the real one, and another order would have others.", "The Curie–Weiss temperature is much rougher than an ordering temperature, and can have the wrong sign where couplings compete.", "With the same couplings, quantum spins S would have mean-field and Curie–Weiss temperatures (S + 1)/S times as large as these classical ones.", "The remaining notes are on the crystal's structure and ground state.", "A partly filled 5f shell has several states in r²SCAN, and a calculation can end in one that is up to 0.1 eV per atom above the lowest, with another gap and another ranking of the magnetic orders.", "r²SCAN puts the filled 5f levels of plutonium too high and the empty ones too low, so the real gap may be much wider than r²SCAN's.", "r²SCAN+rVV10 can choose the wrong magnetic order, or give one to a crystal that really has none."], "caution": "Some of these results are doubtful; see the notes after them.", "values": {"neel_temperature_K": null}, "structure": {"cell": {"a": 7.582, "b": 4.357, "c": 8.59, "beta": 106.76}, "sites": [["Cs", "1a", 0, 0, 0], ["Cs", "1e", 0.5, 0.5, 0], ["Pb", "1f", 0, 0.5, 0.5], ["Pu", "1g", 0.5, 0, 0.5], ["Se", "2m", 0.2553, 0, 0.6908], ["Se", "2n", 0.2893, 0.5, 0.3145]], "relaxed_in": "r²SCAN+rVV10", "starting_structure": "a calculated one from the Alexandria database"}, "ground_state": {"method": "r²SCAN+rVV10", "program": "dft", "energy_above_hull_meV_per_atom": 0, "magnetic_order": "antiferromagnetic"}, "notes_on_the_results": {"notes": ["Because of the f moments of Pu, none of the figures below is given as a value.", "The couplings are from the energies of collinear orders, with the relaxed crystal held. 16 runs were made, in cells of up to 32 atoms, of which 3 are left out, for moments that changed their sizes or directions. The k-meshes have 18 to 48 points.", "They are fitted to E = −Σ J e·e over pairs of unit vectors, so a positive J favours parallel spins. There are 5 couplings, out to 8.7 Å, which take in those of longer bonds. They have as many terms as there are energies, so nothing tests the fit. The spins are Pu 4.0 μB, by the orders' net moments. Spin–orbit coupling is left out, and the functional describes the f moments of Pu badly, so what follows may be far from the truth. One of the orders lies 120 meV per spin below the calculated order.", "The chief couplings in meV, each with the first atom's number of such neighbours and how their spins lie: Pu–Pu −12.4 (2 at 4.36 Å, parallel), −1.3 (2 at 7.58 Å, opposed), +15.7 (2 at 8.59 Å, opposed), −39.2 (2 at 8.71 Å, parallel), −0.03 (4 at 8.74 Å, opposed).", "All of one atom's couplings add up to: Pu −132 meV. In such a sum each counts as positive where it favours this order. In the model, parallel spins lie 29 meV per spin below this order, with the structure held.", "Cooled in UppASD, the model ends in a spiral or canted state, 120 meV per spin below this order. In that state the Pu–Pu pairs at 8.59 Å that are opposed in this order have a mean cosine of +1.00, and the Pu–Pu pairs at 8.71 Å that are parallel in this order have a mean cosine of −0.98.", "In a classical Monte Carlo (UppASD) the cooled state orders at 226 K, against 434 K in mean field. That state isn't the collinear order that was calculated. In one direction its order has next to no stiffness, since its layers or chains are hardly coupled or since couplings cancel, and a lone layer or chain of such spins never quite orders. So the Monte Carlo's figure is only an estimate: the temperature at which the order spreads across the finite sample that was simulated, or across one of its layers. Whether and where the real crystal orders would depend on its anisotropy and on quantum fluctuations, which are left out. The Curie–Weiss temperature is −288 K for these classical spins.", "The fit has strong couplings of opposite signs at about 8.6 Å. They may stand in for a longer bond that it lacks, in which case its ordering temperature and magnons may be far off.", "The remaining notes are on the crystal's structure and ground state.", "The ground state's moments on plutonium are the spins alone, without the orbital moments that spin–orbit coupling brings. The real moments on plutonium, and their order, may be quite different, or they may vanish."]}, "run_times": {"this_property": ["r²SCAN+rVV10 single point, 19 runs (spin-polarised): from 49 s (16 atoms, 40 k-points) to 31 min (32 atoms, 18 k-points) on 16 vCPUs, summing to 1.8 h.", "UppASD, classical Heisenberg Monte Carlo temperature scan with the model's ground state (2 spins and 12 couplings per cell, supercells of some thousands of spins): 33 s on 16 vCPUs (AMD EPYC).", "Together these used 29 vCPU-hours."]}}